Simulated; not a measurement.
{"property": "formation energy and charge levels of a defect in a 2D semiconductor or insulator", "host": "monolayer PdSe₂ (pentagonal)", "formula": "PdSe2", "defect": "Cr on a site of Pd", "symbol": "Cr_Pd", "series": ["Atoms on a site of Pd, in monolayer PdSe₂, with what is put in changing", "Monolayers with Cr on the site of a cation, with the host changing"], "method": "Plane-wave PAW DFT in our DFT code, on a free-standing monolayer that repeats only in its plane, with no symmetry and no vibrations. r²SCAN+rVV10 made 69 rough relaxations in a cell of 48 sites at one k-point, from different sites, remade bonds, random moves and net spins, and from the lowest neutral shapes among 120 relaxations in a learned potential. The search had no starts from the learned potential PET-MAD. In 3,051 other cases its starts gave a neutral form over 0.1 eV (4% of a typical gap) below the other first starts' in 1.0%, and such a form of another defect in 2.4%. That test covered only neutral states. r²SCAN+rVV10 relaxed the lowest few at each charge in the main cell of 72 sites at Γ, and HSE06, which has no dispersion here, relaxed the lowest few of those, and each charge's shape at the next. r²SCAN+rVV10 also tried HSE06's lowest. rev-vdW-DF2 relaxed only r²SCAN+rVV10's lowest, or failing that HSE06's. Each of these three functionals has its own lattice, which is held. Forces were brought under 0.025 eV/Å. The charges from −2 to +2 were tried. The screened hybrid is a single point on HSE06's structure. It is r²SCAN with a share of exact exchange that follows the sheet's calculated screening, from 7% at short range to 100% at long range. Spin–orbit coupling is only in the values that name it, which are single points with any moment along the normal. Each listed charge's lowest state in the main cell was tested by our DFT code's search for lower electronic states. A charged cell is corrected to a lone defect by our own form of the dielectric-slab correction (after Komsa and others, Phys. Rev. X 4, 031044), with r²SCAN+rVV10's static polarisabilities and the far atoms' potentials.", "lab_check_and_known_error": "This kind missed its lab check for levels, sites and ionisation energies, and passed it for the type of doping. The levels were measured by tunnelling in Mo and W dichalcogenides on substrates, while these sheets are free, and are themselves uncertain by 0.1 to 0.35 eV. With spin–orbit shifts added, HSE06's one-electron levels missed 21 measured depths by 0.30 eV on average (14% of the gap, against a mark of 10%), mostly by being shallower, and ordered 87% of clearly different pairs rightly. Its charge transition levels missed 12 by 0.29 eV (15%), the screened hybrid's by 0.27 (14%), and both ordered only 55% rightly. HSE06 had the measured type of doping in 24 of 26 cases, and the site, shape or spin in 10 of 14, some of them measured on thicker crystals, and two hosts' ionisation energies missed by 3% on average. Before doubtful measurements were set aside those were 25 of 29, 10 of 15 and, for three hosts, 6%. No formation energy was checked against a measurement. In r²SCAN+rVV10, and mostly in Mo and W dichalcogenides, a cell about twice as large moved formation energies and levels by 0.02 eV on average (under 1% of the mean energy or gap), though a shallow carrier's can move by 0.2. In that functional VASP repeated 49 formation energies to 0.02 eV on average (0.7% of their mean size), and 99 levels to under 0.01 eV (0.3% of the gap). In 59 cases from across this kind, a search with three times the starts found an HSE06 state that was over 0.1 eV lower (4% of a typical gap) at 10 of 195 charges, by up to 0.85 eV, though at none in a Mo or W dichalcogenide.", "definitions": "A defect counts as named while its guests stay near their sites and no other atom leaves its own by most of a bond. Other defects of the same atoms, such as swaps, weren't searched in full. Charge transition levels are thermodynamic, between the lowest shapes and spins found at each charge, and include the weakly screened energy of charging a sheet in vacuum. Of the band gaps, only the screened hybrid's and G₀W₀'s have that energy too, so a level just beyond another method's edge (a negative depth) can be inside a free sheet's gap. The screened hybrid's depths can be a few tenths of an eV too large, as its gap is mostly wider than G₀W₀'s and lacks spin–orbit coupling. A substrate or a dielectric would narrow the gap, and make donors and acceptors shallower. A carrier spreads over the cell if its mean weight on the outer half of the atoms is over 60% of that on all. A charge that is only such a carrier isn't counted, and a method that doesn't hold a charge has no value for its levels. A defect that is positive at mid-gap acts as a donor, and one that is negative as an acceptor, while a neutral one may still be a deep trap. There two charges are given where a level lies within 0.1 eV, and a neutral defect's spread carrier counts as given up. The screening length is 2π times the in-plane polarisability. One-electron levels are Kohn–Sham eigenvalues above that method's valence band, aligned by the far atoms with no charge correction. They're among the ten bands on either side of the last filled one, less those that spread over the cell. Without spin or spin–orbit coupling each holds two electrons. HSE06's solid reservoirs have r²SCAN+rVV10's cells, which are scaled to its own minimum unless they hold layers, chains or molecules. In a limit that is rich in one of the host's elements, the monolayer sets the other's, and no further compound is considered. A method in which the monolayer is unstable against its elements has no such limits. Heights count from the bent sheet, and nearest atoms are in Å from the defect's middle, with z along the normal. Moments are Hirshfeld's. A small v is a vacancy.", "notes": ["HSE06 suits metals poorly, so its formation energies that rest on metallic Pd are less sure, though the levels don't rest on that. In HSE06, r²SCAN+rVV10 and rev-vdW-DF2 that metal has a cohesion of about 3.0, 4.4 and 4.0 eV an atom.", "The functionals differ over magnetic metals, and HSE06 suits them least, so formation energies from metallic Cr are less sure, though the levels don't rest on that. In HSE06, r²SCAN+rVV10 and rev-vdW-DF2 that metal has 3.2, 2.4 and 0.7 μB, and a cohesion of 2.8, 3.7 and 4.3 eV an atom.", "Cr_Pd(-1) has opposed moments in HSE06, which favours them, so it may be a broken-symmetry stand-in for the true spin state. Its largest moment is 3.7 μB there, and 3.6 in r²SCAN+rVV10.", "At the charge +2, r²SCAN+rVV10 didn't hold a further hole at the defect.", "At the charge +1, r²SCAN+rVV10 didn't hold a further hole at the defect.", "At the charge -2, HSE06 didn't hold a further electron at the defect."], "host_values": {"lattice_constants_Å": {"HSE06": [5.681, 5.846], "r²SCAN+rVV10": [5.642, 5.846], "rev-vdW-DF2": [5.678, 5.882]}, "bonds_in_HSE06_Å": {"Se–Se": [2.37], "Pd–Se": [2.43, 2.44]}, "band_gap_eV": {"HSE06": 2.21, "screened hybrid": 2.8, "r²SCAN+rVV10": 1.61, "rev-vdW-DF2": 1.39, "r²SCAN+rVV10 with spin–orbit coupling": 1.6, "G₀W₀ from r²SCAN, on HSE06's structure": 2.54}, "valence_band_from_the_vacuum_eV": {"HSE06": -5.97, "screened hybrid": -6.3, "r²SCAN+rVV10": -5.61, "rev-vdW-DF2": -5.6, "r²SCAN+rVV10 with spin–orbit coupling": -5.61}, "static_screening_length_in_r²SCAN+rVV10_Å": 28.5, "formation_energy_eV_per_formula_unit": {"HSE06": -1.3, "r²SCAN+rVV10": -0.51, "rev-vdW-DF2": -0.38}}, "formation_energy_when_neutral_eV": {"from bcc Cr and fcc Pd": {"HSE06": -0.08, "r²SCAN+rVV10": -0.02, "rev-vdW-DF2": 0.66}, "on the two limits": "They are lower bounds, since a guest's own compounds with the host's elements may form first, which can raise them by several eV.", "Se-rich, with Cr from bcc Cr": {"HSE06": -1.38, "r²SCAN+rVV10": -0.52, "rev-vdW-DF2": 0.28}, "Pd-rich, with Cr from bcc Cr": {"HSE06": -0.08, "r²SCAN+rVV10": -0.02, "rev-vdW-DF2": 0.66}}, "charge_with_the_Fermi_level_at_mid_gap": {"HSE06": "0", "screened hybrid": "0", "r²SCAN+rVV10": "0", "rev-vdW-DF2": "0"}, "charges_stable_within_the_gap": {"HSE06": [0], "screened hybrid": [0, -1]}, "charge_transition_levels": [{"transition": "(0/-1)", "from_the_vacuum_eV": {"HSE06": -3.54, "screened hybrid": -3.67, "r²SCAN+rVV10": -3.76, "rev-vdW-DF2": -4.05, "r²SCAN+rVV10 with spin–orbit coupling": -3.76}, "above_the_valence_band_eV": {"HSE06": 2.43, "screened hybrid": 2.63, "r²SCAN+rVV10": 1.85, "rev-vdW-DF2": 1.55, "r²SCAN+rVV10 with spin–orbit coupling": 1.84}, "below_the_conduction_band_eV": {"HSE06": -0.22, "screened hybrid": 0.17, "r²SCAN+rVV10": -0.24, "rev-vdW-DF2": -0.16, "r²SCAN+rVV10 with spin–orbit coupling": -0.24}}], "agreement_of_the_methods": "HSE06, r²SCAN+rVV10 and rev-vdW-DF2 disagree on the sign of the formation energy from the elements, and span 0.74 eV, or 112% of the largest. HSE06, screened hybrid, r²SCAN+rVV10 and rev-vdW-DF2 agree on its charge at mid-gap. From the vacuum, the 4 functionals' (0/-1) levels span 0.51 eV, or 23% of HSE06's gap.", "states": [{"charge": 0, "method": "HSE06", "net_spin_μB": 4, "structure": "One Cr lies on a site of Pd, with 4 Se at 2.52 (×2) and 2.54 (×2) Å. The sheet bends by 0.2 Å across the cell.", "largest_moments_μB": ["Cr 3.86"], "Bader_charges_e": ["Cr +1.07"], "one_electron_levels_in_the_gap_eV": {"HSE06": ["2.15: down, empty, 60% on Se, 35% on Pd, 5% on Cr"], "r²SCAN+rVV10 with spin–orbit coupling": ["1.48: empty"]}, "nearest_atoms": ["Cr 0.00 0.00 -0.01", "Se -0.61 2.29 0.85", "Se 0.60 -2.29 -0.87", "Se -2.25 -0.73 0.92", "Se 2.25 0.73 -0.92", "Se 3.44 -0.69 0.56", "Se -3.44 0.69 -0.57", "Se -0.59 -3.62 0.70", "Se 0.59 3.62 -0.70"]}, {"charge": -1, "method": "HSE06", "net_spin_μB": 3, "structure": "One Cr lies on a site of Pd, with 4 Se at 2.48 (×2) and 2.50 (×2) Å. The sheet bends by 0.2 Å across the cell.", "largest_moments_μB": ["Cr 3.74", "Pd -0.08", "Pd -0.08", "Pd -0.07", "Pd -0.06"], "Bader_charges_e": ["Cr +1.05"], "one_electron_levels_in_the_gap_eV": {"HSE06": ["0.08: up, filled, 69% on Se, 24% on Pd, 7% on Cr", "1.87: down, filled, 62% on Se, 32% on Pd, 6% on Cr"], "r²SCAN+rVV10 with spin–orbit coupling": ["0.18: filled", "1.38: filled"]}, "charge_correction_eV": 0.63, "nearest_atoms": ["Cr 0.00 0.00 -0.03", "Se -0.67 2.20 0.90", "Se 0.67 -2.20 -0.96", "Se -2.23 -0.77 0.82", "Se 2.23 0.77 -0.88", "Se 3.46 -0.68 0.56", "Se -3.47 0.68 -0.60", "Se -0.62 -3.62 0.50", "Se 0.61 3.62 -0.54"]}], "run_times": ["r²SCAN+rVV10 single point in our DFT code (48 atoms): 26 s on 4 vCPUs (AMD EPYC).", "r²SCAN+rVV10 rough relaxations of the search, up to eight in turn, in our DFT code, 17 runs (48 atoms): 114 to 1,855 s each on 4 vCPUs (AMD EPYC 9755).", "relaxations with a learned potential, and not DFT (48 atoms): 3 s on one shared H100.", "r²SCAN+rVV10 single point in our DFT code, 4 runs (72 atoms): 30 to 126 s each on 16 vCPUs (AMD EPYC, AMD EPYC 9755).", "r²SCAN+rVV10 relaxation in our DFT code, 7 runs (72 atoms): 125 to 440 s each on 16 vCPUs (AMD EPYC 9755, Intel Xeon 6975P-C).", "HSE06 single point in our DFT code (72 atoms): 16 s on one H200.", "HSE06 relaxation in our DFT code, 3 runs (72 atoms): 16 to 35 s each on one H100.", "HSE06 search for a lower electronic state in our DFT code, 2 runs (72 atoms): 40 to 46 s each on one H100.", "r²SCAN+rVV10 search for a lower electronic state in our DFT code, 2 runs (72 atoms): 310 to 313 s each on 16 vCPUs (AMD EPYC 9755).", "screened hybrid single point in our DFT code (72 atoms): 26 s on one H200.", "screened hybrid single point with a search for a lower electronic state in our DFT code, 2 runs (72 atoms): 73 to 84 s each on one H100.", "rev-vdW-DF2 single point in our DFT code (72 atoms): 23 s on 16 vCPUs (AMD EPYC).", "rev-vdW-DF2 relaxation with a search for a lower electronic state in our DFT code, 2 runs (72 atoms): 156 to 317 s each on 16 vCPUs (Intel Xeon 6975P-C, Intel Xeon Platinum 8488C).", "r²SCAN+rVV10 spin–orbit single point in our DFT code (72 atoms): 11 s on one H200.", "r²SCAN+rVV10 spin–orbit single point with a search for a lower electronic state in our DFT code, 2 runs (72 atoms): 26 s each on one H100."]}